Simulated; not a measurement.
{"guest": "P", "face": "NiAl(100)", "about": "P in place of Al, from the face inwards. That bears on whether it gathers at the face of a growing film of NiAl, or is buried in it. The face was cut from the crystal with a = 2.88 Å, with Al outermost.", "method": "Plane-wave PAW DFT in VASP 6.6.1, with its usual datasets at 450 eV. rev-vdW-DF2 made the structures, from the proposals of the learned potential PET-MAD. RPBE, BEEF-vdW and r²SCAN+rVV10 are single points on those, with all lengths scaled to each one's own lattice. The face is an ideal one, in a small cell with no other defect, and energies are electronic unless they say otherwise. The slab is Al40Ni32, 11.5 Å thick with its lowest 24 atoms held, in a cell of 0.66 nm² by 25 Å. Its k-mesh is 3×3 for structures and 4×4 shifted for energies, which are extrapolated from a Gaussian smearing of 0.2 eV, and have a dipole correction. The slab's runs have no spin, and each state was tested for a magnet from one start in rev-vdW-DF2. Against rev-vdW-DF2's, lengths are +1.3% in RPBE, +0.7% in BEEF-vdW, -0.7% in r²SCAN+rVV10. The guest is counted from PH3 less 3/2 H2, in the gas, and the atom that it replaces from solid Al, which needn't be in equilibrium with this compound.", "search": "One Al atom was replaced in each of 3 of its planes. At each site, PET-MAD relaxed 32 starts up to 1.5 Å off the site, and DFT the lowest one or two that stayed within 2.4 Å of it and left the other atoms on theirs. Any structure in which whole planes of the film had slid was set aside, even if lower, since these values are for the unfaulted film. The guest may be lower between the atoms, on top of the face, or where a neighbour has filled the site, none of which is sought here, and nor is any barrier.", "known_errors": ["Our check against measurements, mostly quoted ones, had only lone atoms in pure metals, with no halogen and only two on a lattice site. It added the interstitials' zero-point energies. For the deepest H's energy against the enthalpy of solution in the bulk, in 14 cases (H), rev-vdW-DF2 was off by a mean 0.11 eV (24% of their mean size), and by 21% in the changes between them, which met our mark. The first figure is 42% in RPBE, 52% in BEEF-vdW and 23% in r²SCAN+rVV10. For the face's state against the deepest, beside the enthalpy of segregation, in 15 cases (C, S, Si and H), rev-vdW-DF2 was off by a mean 0.29 eV (23% of their mean size), and by 56% in the changes between them, which missed our mark. The first figure is 25% in RPBE, 25% in BEEF-vdW and 30% in r²SCAN+rVV10. Those on a lattice site were off by 0.70 eV (50%) and 0.75 eV (79%), against measurements that we had marked beforehand as weak.", "In random samples, the differences between a case's states and tops moved by a mean 0.01 eV (1% of their mean size) and at most 0.10 eV, in 174 cases, with two more k-points each way in rev-vdW-DF2. Lone atoms' formation energies then moved by a mean 0.01 eV (1% of their mean size) and at most 0.14 eV, in 171 cases. The Bader charges' grid wasn't tested.", "Our DFT code, a second code with its own datasets, differed on the energies between states and tops by a mean 0.02 eV (1% of their mean size) and at most 0.14 eV, in 122 cases, and in r²SCAN+rVV10 by a mean 0.02 eV (1% of their mean size) and at most 0.15 eV, in 122 cases. It didn't repeat the formation energies.", "On lattice sites, a larger slab moved those differences in rev-vdW-DF2 by a mean 0.11 eV (13% of their mean size) and at most 0.53 eV, in 18 cases, and the formation energies by a mean 0.09 eV (5% of their mean size) and at most 0.59 eV, in 20 cases.", "Between the atoms, a larger slab moved those differences in rev-vdW-DF2 by a mean 0.08 eV (4% of their mean size) and at most 0.37 eV, in 9 cases, and the formation energies by a mean 0.05 eV (4% of their mean size) and at most 0.20 eV, in 9 cases.", "With three times the starts, on the same potential, 1 of 119 states and 1 of 15 tops were new or over 0.05 eV lower."], "sites": [{"site_under_the_outermost_atoms_Å": 0.0, "the_guest_lies": "in the site", "formation_energy_eV": {"rev-vdW-DF2": -0.33, "RPBE": 0.07, "BEEF-vdW": -0.22, "r²SCAN+rVV10": -0.15, "range": "0.40 eV, 208% of their mean size", "signs": "differ"}, "energy_over_that_at_5.7_Å_eV": {"rev-vdW-DF2": -1.2, "RPBE": -1.28, "BEEF-vdW": -1.31, "r²SCAN+rVV10": -1.26, "range": "0.11 eV, 9% of their mean size", "signs": "agree"}, "in_rev-vdW-DF2": {"move_off_the_site_Å": 0.1, "height_over_the_clean_face's_outermost_atoms_Å": -0.1, "nearest_neighbours_Å": {"Ni": [2.34, 2.34, 2.34, 2.34], "Al": [2.74]}, "bader_charge_e": -0.62, "largest_move_of_a_film_atom_Å": 0.06, "it_and_its_neighbours_Å": "P 0.00 0.00 -0.10; Ni -2.00 0.00 -1.32; Ni 2.00 0.00 -1.32; Ni 0.00 2.00 -1.32; Ni 0.00 -2.00 -1.32; Al 0.00 0.00 -2.85"}}, {"site_under_the_outermost_atoms_Å": 2.9, "the_guest_lies": "in the site", "formation_energy_eV": {"rev-vdW-DF2": 0.96, "RPBE": 1.45, "BEEF-vdW": 1.19, "r²SCAN+rVV10": 1.27, "range": "0.49 eV, 40% of their mean size", "signs": "agree"}, "energy_over_that_at_5.7_Å_eV": {"rev-vdW-DF2": 0.1, "RPBE": 0.1, "BEEF-vdW": 0.1, "r²SCAN+rVV10": 0.16, "range": "0.06 eV, 52% of their mean size", "signs": "agree"}, "in_rev-vdW-DF2": {"move_off_the_site_Å": 0.04, "height_over_the_clean_face's_outermost_atoms_Å": -2.89, "nearest_neighbours_Å": {"Ni": [2.35, 2.36, 2.36, 2.36, 2.39, 2.39, 2.39, 2.4]}, "bader_charge_e": -0.4, "largest_move_of_a_film_atom_Å": 0.21, "it_and_its_neighbours_Å": "P 0.00 0.00 -2.89; Ni 1.93 0.00 -1.54; Ni 0.00 -1.93 -1.54; Ni 0.01 1.93 -1.54; Ni -1.93 0.00 -1.53; Ni -1.97 0.00 -4.25; Ni 0.01 1.97 -4.25; Ni 0.01 -1.97 -4.25; Ni 1.98 0.00 -4.25"}}, {"site_under_the_outermost_atoms_Å": 5.7, "the_guest_lies": "in the site", "formation_energy_eV": {"rev-vdW-DF2": 0.87, "RPBE": 1.35, "BEEF-vdW": 1.09, "r²SCAN+rVV10": 1.1, "range": "0.48 eV, 44% of their mean size", "signs": "agree"}, "in_rev-vdW-DF2": {"move_off_the_site_Å": 0.02, "height_over_the_clean_face's_outermost_atoms_Å": -5.75, "nearest_neighbours_Å": {"Ni": [2.37, 2.37, 2.37, 2.37, 2.38, 2.38, 2.38, 2.38], "Al": [2.85]}, "bader_charge_e": -0.44, "largest_move_of_a_film_atom_Å": 0.13, "it_and_its_neighbours_Å": "P 0.00 0.00 -5.75; Ni 0.00 -1.94 -4.39; Ni 1.94 0.00 -4.39; Ni -1.94 0.00 -4.39; Ni 0.00 1.94 -4.39; Ni 0.00 -1.96 -7.10; Ni 1.96 0.00 -7.10; Ni -1.96 0.00 -7.10; Ni 0.00 1.96 -7.10; Al 0.00 0.00 -8.60"}}], "doubts": ["Some of these results are doubtful; see the notes after them."], "notes_on_the_results": {"doubts": ["The clean slab may be a magnet, as its test with spin gave no usable energy.", "The state at 0.0 Å isn't the lowest that was found. A structure with the guest over 2.4 Å from the site lies 0.52 eV lower, in rev-vdW-DF2 on the structures' mesh, and such structures weren't sought for themselves.", "The state at 5.7 Å may be a magnet, as its test with spin gave no usable energy."]}, "run_times": ["rev-vdW-DF2 single points on a crystal at several volumes in VASP, 2 runs (1 to 2 atoms): 364 to 381 s each on 16 vCPUs (AMD EPYC).", "RPBE single points on a crystal at several volumes in VASP, 2 runs (1 to 2 atoms): 19 to 28 s each on 16 vCPUs (AMD EPYC).", "BEEF-vdW single points on a crystal at several volumes in VASP, 2 runs (1 to 2 atoms): 347 to 385 s each on 16 vCPUs (AMD EPYC).", "r²SCAN+rVV10 single points on a crystal at several volumes in VASP, 2 runs (1 to 2 atoms): 86 to 100 s each on 16 vCPUs (AMD EPYC).", "a search with the learned potential PET-MAD, 4 runs (72 atoms): 48 to 62 s each on 16 vCPUs (AMD EPYC, Intel Xeon).", "rev-vdW-DF2 relaxation of a slab in VASP, with the learned potential PET-MAD choosing the steps, 6 runs (72 atoms): 341 to 636 s each on 16 vCPUs (AMD EPYC, Intel Xeon).", "rev-vdW-DF2 single point on a slab in VASP, with Bader's charges by critic2, 4 runs (72 atoms): 347 to 515 s each on 16 vCPUs (AMD EPYC, Intel Xeon).", "RPBE, BEEF-vdW and r²SCAN+rVV10 single points on a slab in VASP, 4 runs (72 atoms): 2,121 to 2,839 s each on 16 vCPUs (AMD EPYC, Intel Xeon).", "rev-vdW-DF2 test for spin in VASP, 4 runs (72 atoms): 5,121 to 7,477 s each on 16 vCPUs (AMD EPYC, Intel Xeon).", "rev-vdW-DF2 relaxation of a molecule, and its single points in four functionals, in VASP, 2 runs (2 to 4 atoms): 132 to 197 s each on 16 vCPUs (AMD EPYC)."]}